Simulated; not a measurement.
{"material": "amorphous Si₅₄Al₂₃Zr₂₃ oxynitride with 9% N", "family": "silicate glasses and oxynitrides", "design": {"base": "Si", "second": "Zr", "second_percent": 23, "third": "Al", "third_percent": 23, "fourth": null, "fourth_percent": 0, "nitrogen": 9}, "nominal_atomic_percent": {"Al": 8.2, "N": 5.79, "O": 58.54, "Si": 19.26, "Zr": 8.2}, "method": "One cell of this glass, which learned potentials quenched from the melt and DFT then relaxed. One cell's values scatter about the glass's. Springs kept the hot anions from pairing. So fast a quench leaves more disorder than a real glass has, and the composition may really crystallise or unmix. VASP then calculated the cells in r²SCAN+rVV10 at one k-point, without spin. A cell counts as relaxed if no force is over 0.15 eV/Å. A learned potential proposes how the ions follow a strain or a field, and directions in which it slides are pinned. That can leave one cell's modulus a fifth too high. The moduli are Voigt's averages, an upper bound. Neighbours are counted within 1.32 times the cation's usual distance to its three nearest anions, and their means are over the cations. The mean bond length averages each kind of bond's median. The formation energy is from the elements' crystals and molecules, whose runs had their own cutoff and k-meshes, with no correction. The electrons' responses are plain r²SCAN's. The spectrum is of independent electrons on a finer mesh, with the empty bands raised by HSE06's shift. Tauc's line is fitted where α is 30,000 to 200,000 per cm, and no gap is given where it ends well below the cells' lowest transitions. The index is at 633 nm, from ε∞ in a finite field, with that spectrum's dispersion.", "check_against_measurements": {"summary": "Against measurements on dense films and bulk glasses of oxides and oxynitrides, this method's mean error, and its root-mean-square error in a change, were: density 1% low and 5% (45 cases); Young's modulus 18% low and 21% (29 cases); index 1% high and 3% (34 cases); dielectric constant κ 3% low and 37% (76 cases); Tauc gap 13% low and 23% (31 cases, and 1 with no value). Over amorphous materials of all sorts, they were 1% high and 2% for 50 bond lengths, and 1% high and 13% for 53 coordination numbers. No formation energy or thermal conductivity was compared.", "properties": {"density": {"bar": "met", "least_change_taken_as_resolved": "12%"}, "Young's modulus": {"bar": "missed, with an error in a change of 21% (23% among films), against a bar of 11% and 64% for predicting no change", "least_change_taken_as_resolved": "26%"}, "refractive index": {"bar": "missed, with an error in a change of 4.1% among films, against a bar of 3.5% and 19% for predicting no change", "least_change_taken_as_resolved": "7%"}, "dielectric constant κ": {"bar": "missed, with an error in a change of 37% (45% among films), against a bar of 15% and 90% for predicting no change", "least_change_taken_as_resolved": "45%"}, "Tauc gap": {"bar": "missed, with an error in a change of 23%, against a bar of 9% and 39% for predicting no change", "least_change_taken_as_resolved": "26%"}, "mean bond length": {"bar": "missed, with an error in a change of 2.7% among films, against a bar of 2% and 22% for predicting no change", "least_change_taken_as_resolved": "4%"}, "mean coordination number": {"bar": "missed, with an error in a change of 13% (15% among films), against a bar of 10% and 69% for predicting no change", "least_change_taken_as_resolved": "17%"}}}, "atoms_in_the_cell": {"Al": 8, "N": 6, "O": 61, "Si": 20, "Zr": 9}, "density_g_per_cm3": 3.236, "youngs_modulus_gpa": 93.839, "mean_coordination": 4.459, "mean_bond_length_angstrom": 1.813, "formation_energy_ev_per_atom": -2.986, "bulk_modulus_gpa": 59.657, "shear_modulus_gpa": 37.904, "failures": [], "structure_from_the_learned_potential": {"cubic_cell_side_angstrom": 11.123, "positions_angstrom": {"Al": [[0.438, 4.969, 3.725], [5.728, 4.656, 5.678], [3.726, 7.528, 10.988], [1.666, 6.15, 8.933], [0.623, 9.941, 6.809], [1.914, 3.117, 8.495], [0.828, 4.757, 6.394], [6.388, 0.074, 2.129]], "N": [[4.928, 2.097, 9.424], [0.297, 3.285, 7.558], [9.323, 1.94, 7.9], [5.959, 6.496, 5.648], [10.499, 8.571, 6.84], [3.691, 10.476, 9.818]], "O": [[3.102, 3.597, 0.804], [4.097, 4.463, 4.894], [6.754, 6.432, 8.344], [5.049, 10.194, 2.521], [11.038, 5.786, 5.245], [2.774, 7.446, 9.473], [11.017, 7.897, 0.816], [9.63, 1.805, 1.463], [1.188, 10.422, 11.109], [10.703, 1.757, 5.355], [5.279, 7.428, 10.297], [0.413, 0.404, 7.439], [4.825, 4.9, 9.425], [5.326, 6.197, 3.036], [0.996, 8.496, 3.266], [5.951, 1.452, 5.711], [5.941, 0.92, 0.584], [7.832, 8.191, 6.705], [4.185, 8.226, 4.123], [2.999, 8.839, 0.804], [9.18, 4.861, 7.903], [6.964, 5.509, 10.8], [7.118, 2.99, 10.646], [8.902, 8.065, 9.072], [2.277, 1.58, 9.21], [7.854, 10.344, 2.405], [6.656, 3.705, 4.542], [10.677, 3.578, 3.055], [5.28, 8.413, 7.428], [7.3, 0.688, 9.395], [1.878, 4.429, 9.74], [0.175, 0.075, 2.675], [8.169, 1.554, 4.157], [9.855, 3.745, 10.047], [8.465, 7.849, 1.805], [0.779, 5.026, 0.923], [0.723, 2.588, 0.272], [6.734, 8.327, 3.752], [1.544, 3.822, 5.012], [8.792, 10.412, 7.829], [3.32, 1.812, 5.492], [3.294, 2.941, 3.166], [9.26, 8.759, 4.068], [2.183, 9.272, 7.124], [5.869, 3.887, 7.252], [10.603, 6.373, 2.78], [9.435, 5.887, 0.42], [5.857, 1.556, 3.051], [9.8, 0.371, 10.08], [1.847, 5.753, 7.3], [3.386, 3.438, 7.671], [4.513, 10.544, 5.152], [2.011, 5.678, 3.174], [2.653, 10.43, 3.415], [5.461, 3.905, 1.398], [4.149, 0.336, 7.503], [0.037, 6.428, 9.364], [8.107, 4.091, 1.66], [3.157, 0.578, 1.009], [0.51, 10.034, 5.037], [3.237, 6.317, 1.011]], "Si": [[10.776, 1.715, 6.955], [5.909, 6.083, 9.688], [3.052, 3.233, 4.781], [8.048, 8.861, 3.011], [1.677, 3.921, 0.16], [9.027, 8.811, 7.642], [9.808, 7.047, 1.472], [6.683, 2.129, 4.405], [9.833, 3.494, 8.435], [8.807, 0.566, 8.802], [6.89, 4.161, 0.64], [4.126, 9.815, 3.767], [5.565, 7.304, 4.199], [6.35, 1.631, 10.262], [4.809, 3.593, 8.407], [2.789, 10.354, 0.138], [4.502, 0.791, 5.97], [3.723, 0.882, 9.025], [1.091, 10.127, 3.541], [6.456, 7.387, 7.006]], "Zr": [[4.27, 2.054, 1.576], [11.032, 0.715, 0.394], [10.736, 7.9, 4.954], [3.636, 9.009, 8.281], [9.995, 1.668, 3.515], [9.303, 6.176, 9.474], [9.991, 3.854, 1.0], [3.892, 5.018, 2.516], [1.453, 7.141, 1.775]]}}, "structure_relaxed_by_dft": {"cubic_cell_side_angstrom": 11.091, "positions_angstrom": {"Al": [[0.423, 4.94, 3.72], [5.725, 4.631, 5.671], [3.717, 7.529, 10.977], [1.674, 6.153, 8.905], [0.668, 9.92, 6.802], [1.914, 3.11, 8.463], [0.825, 4.758, 6.383], [6.366, 0.077, 2.115]], "N": [[4.902, 2.111, 9.409], [0.301, 3.283, 7.532], [9.284, 1.945, 7.845], [5.934, 6.469, 5.656], [10.524, 8.547, 6.861], [3.703, 10.446, 9.808]], "O": [[3.089, 3.588, 0.808], [4.102, 4.421, 4.885], [6.77, 6.418, 8.35], [5.027, 10.153, 2.488], [10.988, 5.756, 5.235], [2.782, 7.442, 9.45], [10.945, 7.896, 0.835], [9.596, 1.796, 1.438], [1.158, 10.373, 10.981], [10.696, 1.751, 5.317], [5.267, 7.454, 10.265], [0.428, 0.411, 7.424], [4.793, 4.918, 9.392], [5.344, 6.164, 3.03], [0.978, 8.441, 3.275], [5.932, 1.454, 5.704], [5.905, 0.918, 0.581], [7.891, 8.1, 6.675], [4.154, 8.177, 4.095], [2.953, 8.82, 0.82], [9.173, 4.878, 7.836], [6.906, 5.507, 10.816], [7.1, 2.994, 10.636], [8.893, 8.082, 9.079], [2.268, 1.574, 9.178], [7.834, 10.322, 2.403], [6.67, 3.699, 4.538], [10.674, 3.544, 3.019], [5.358, 8.443, 7.414], [7.255, 0.696, 9.348], [1.886, 4.43, 9.696], [0.172, 0.044, 2.649], [8.149, 1.52, 4.151], [9.799, 3.75, 9.999], [8.389, 7.802, 1.836], [0.774, 5.035, 0.897], [0.708, 2.591, 0.237], [6.705, 8.332, 3.801], [1.536, 3.812, 5.011], [8.739, 10.39, 7.756], [3.293, 1.772, 5.484], [3.253, 2.919, 3.164], [9.247, 8.757, 4.073], [2.237, 9.257, 7.091], [5.881, 3.881, 7.251], [10.545, 6.318, 2.758], [9.388, 5.873, 0.402], [5.827, 1.55, 3.05], [9.756, 0.379, 10.009], [1.858, 5.761, 7.269], [3.383, 3.428, 7.629], [4.519, 10.491, 5.13], [1.987, 5.655, 3.165], [2.641, 10.39, 3.406], [5.433, 3.882, 1.42], [4.162, 0.319, 7.493], [0.048, 6.417, 9.348], [8.086, 4.085, 1.693], [3.076, 0.578, 1.013], [0.519, 10.009, 5.036], [3.242, 6.297, 1.012]], "Si": [[10.753, 1.714, 6.919], [5.889, 6.088, 9.679], [3.035, 3.203, 4.78], [8.015, 8.845, 3.032], [1.671, 3.916, 0.147], [9.037, 8.792, 7.629], [9.738, 7.022, 1.476], [6.67, 2.121, 4.391], [9.796, 3.495, 8.386], [8.756, 0.574, 8.738], [6.862, 4.154, 0.676], [4.113, 9.77, 3.743], [5.549, 7.272, 4.2], [6.324, 1.64, 10.237], [4.796, 3.595, 8.387], [2.749, 10.323, 0.128], [4.493, 0.767, 5.955], [3.717, 0.877, 9.008], [1.081, 10.074, 3.531], [6.484, 7.357, 6.991]], "Zr": [[4.226, 2.037, 1.576], [10.991, 0.702, 0.36], [10.707, 7.869, 4.971], [3.685, 8.985, 8.257], [9.973, 1.638, 3.483], [9.273, 6.173, 9.427], [9.956, 3.85, 0.991], [3.882, 5.0, 2.521], [1.423, 7.098, 1.752]]}}, "run_times": ["melt and quench on the learned potential PET-MAD-S 1.6 (with VASP's single points, to correct its pressure), 6 runs (98 to 104 atoms): 5,501 to 5,836 s each on 4 vCPUs (AMD EPYC).", "r²SCAN+rVV10 relaxation in VASP, 6 runs (98 to 104 atoms): 356 to 643 s each on 16 vCPUs (AMD EPYC, Intel Xeon).", "r²SCAN response to a field in VASP, 4 runs (98 to 101 atoms): 844 to 1,912 s each on 16 vCPUs (AMD EPYC, Intel Xeon).", "r²SCAN response to a field in VASP (again, by damped steps, as the Born charges had missed their sum rule), 2 runs (98 to 101 atoms): 1,842 to 2,922 s each on 16 vCPUs (AMD EPYC).", "r²SCAN+rVV10 force constants in VASP, 4 runs (98 to 101 atoms): 401 to 622 s each on 16 vCPUs (AMD EPYC, Intel Xeon).", "r²SCAN+rVV10 elastic constants in VASP, 6 runs (98 to 104 atoms): 624 to 1,229 s each on 16 vCPUs (AMD EPYC, Intel Xeon).", "HSE06 levels in VASP, 4 runs (98 to 101 atoms): 142 to 202 s each on 16 vCPUs (AMD EPYC, Intel Xeon).", "r²SCAN optical spectrum in VASP, 4 runs (98 to 101 atoms): 454 to 698 s each on 16 vCPUs (AMD EPYC, Intel Xeon)."]}